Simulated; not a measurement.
{"material": "amorphous Nb₀.₉Si₀.₁O₂.₄₅ on monolayer MoS₂", "family": "amorphous insulators on monolayer channels", "design": {"channel": "MoS2", "host": "Nb", "guest": "Si", "share": 0.1, "nitrogen": 0}, "what": "one periodic stack of amorphous Nb₀.₉Si₀.₁O₂.₄₅ and monolayer MoS₂, with two interfaces", "formula": "Mo12Nb28H8O80S24Si3", "method": "A stack is periodic, with one perfect trigonal prismatic sheet of 12 formula units between the two faces of a film of the insulator. The film was melted and quenched alone by the learned potential PET-MAD, with every mass set to 25 u, and four hydrogens on each face, which extra anions balance (two H₂O in an oxide). Restraints kept it within 21 Å, the anions apart, and each hydrogen on an anion near its face. That potential, with D3's dispersion, laid the sheet on the film and set the stack's height. Then r²SCAN+rVV10 relaxed its atoms for up to about eight steps at Γ, and r²SCAN at one other k-point lined up the sheet and the film's middle by the potentials at their atoms. The insulator's edges are medians over 6 cells of the glass alone, which PET-MAD quenched and r²SCAN relaxed. They are from PBE0 with 1/ε∞ of exact exchange, in one snapshot of PET-MAD's zero-point and 300 K vibrations. The sheet is cut from the 2H crystal, as r²SCAN+rVV10 relaxes that. Its edges are the free sheet's in HSE06, each moved as spin–orbit coupling moves r²SCAN's. The code is our DFT code, but for the crystal, the spin–orbit shifts and the glass's ε∞, which are VASP's.", "check_against_measurements": {"summary": "This method failed its check, against 20 barriers for holes by photoemission on MoS₂ and WS₂ of one or more layers. A change of insulator was 1.31 eV off (root mean square), where 0.5 was allowed and predicting no change gives 1.28. The values were 1.0 eV off, and the worst, one each of TiO₂ and ZnO, 2.5 eV. Three changes of channel on silica were 0.95 eV off, against 0.57. Six conduction edges by internal photoemission were from 0.4 eV too low to 1.4 eV too high. These figures are from before hydrogen was tethered to the anions in the melt. The channel's gap, which the barrier for electrons subtracts, is unchecked, as are the density, the permittivity and the bonds.", "properties": {}}, "caveats": ["The barriers rest on the dipoles of the film's faces, which the potential and the assumed amount of hydrogen set, and the standard errors leave that out. The potential feels no long-range field, and nothing keeps a film unpolarised. So a stack's barriers are for the film's middle, between faces whose own can differ by 2 eV. An insulator that is grown on a sheet may meet it quite differently, and its screening of the sheet's gap isn't included.", "A stack has a gap if r²SCAN gives it over 0.3 eV at its one k-point. The others are averaged in, and the mean is unsound if they are the majority.", "By our own rule, a cell is partly crystallised if its cations' strongest Bragg peak is over half a perfect crystal's. Glassy ones have 0.15 to 0.4 of it, and some lie between.", "The hybrid's gaps of these glasses can miss those of real films by about 2 eV either way. Silica's is 9.9 eV against a measured 8.9 (Afanas'ev and Stesmans, 2000).", "The quick quench leaves defects in some films, such as molecules of water, or silicon with under four anions."], "this_stack": {"electron_barrier_ev": 0.19, "hole_barrier_ev": 2.942, "r2scan_gap_at_one_k_point_ev": 1.556}, "mean_of_all_stacks": {"electron_barrier_ev": 0.365, "hole_barrier_ev": 2.767, "percent_with_a_gap": 100.0}, "partly_crystallised": false, "strongest_bragg_peak_of_the_cations": 0.245, "closest_pair_across_without_hydrogen": {"atoms": "S–O", "angstrom": 2.95}, "hydrogens_on_no_anion": 0, "oxygens_with_two_or_more_hydrogens": 1, "silicons_with_under_four_anions": 0, "quench_ps": 14.7, "structure_from_learned_potential": {"lattice_angstrom": [[11.0, 0.0, 0.0], [-5.5, 9.526, 0.0], [0.0, 0.0, 25.534]], "sites_fractional": [["Mo", 0.1559, 0.6507, 0.0489], ["S", 0.8206, 0.3149, 0.989], ["S", 0.8212, 0.3163, 0.1105], ["Mo", 0.3226, 0.9825, 0.0485], ["S", 0.9886, 0.6495, 0.9881], ["S", 0.9893, 0.6511, 0.1097], ["Mo", 0.1542, 0.1494, 0.049], ["S", 0.821, 0.8169, 0.9879], ["S", 0.8224, 0.8174, 0.1098], ["Mo", 0.3217, 0.4833, 0.0492], ["S", 0.9874, 0.15, 0.9883], ["S", 0.9873, 0.1493, 0.1101], ["Mo", 0.4887, 0.817, 0.049], ["S", 0.1548, 0.4831, 0.9884], ["S", 0.1553, 0.4843, 0.11], ["Mo", 0.488, 0.3161, 0.0492], ["S", 0.1558, 0.9838, 0.9877], ["S", 0.1554, 0.9816, 0.1088], ["Mo", 0.6553, 0.6501, 0.0491], ["S", 0.3206, 0.3163, 0.9887], ["S", 0.3208, 0.3161, 0.1097], ["Mo", 0.8206, 0.9831, 0.049], ["S", 0.4887, 0.65, 0.9881], ["S", 0.4889, 0.6508, 0.1099], ["Mo", 0.6545, 0.1488, 0.0496], ["S", 0.3225, 0.8162, 0.9879], ["S", 0.3221, 0.8168, 0.1098], ["Mo", 0.8218, 0.4828, 0.0494], ["S", 0.4896, 0.1504, 0.9882], ["S", 0.4874, 0.1491, 0.1102], ["Mo", 0.9882, 0.8164, 0.0485], ["S", 0.6554, 0.4828, 0.9886], ["S", 0.655, 0.4836, 0.1102], ["Mo", 0.9877, 0.3161, 0.0495], ["S", 0.6547, 0.9838, 0.9882], ["S", 0.6547, 0.9826, 0.1102], ["O", 0.8793, 0.7176, 0.7164], ["O", 0.7361, 0.6447, 0.5492], ["O", 0.4097, 0.1236, 0.4818], ["O", 0.9541, 0.6289, 0.802], ["Nb", 0.2876, 0.5138, 0.5909], ["Nb", 0.5245, 0.1888, 0.5391], ["O", 0.8911, 0.4447, 0.5703], ["Nb", 0.5324, 0.7699, 0.8179], ["O", 0.5121, 0.2508, 0.2545], ["O", 0.5352, 0.8624, 0.3871], ["O", 0.3499, 0.8384, 0.4637], ["O", 0.9022, 0.8892, 0.7836], ["O", 0.3381, 0.9378, 0.2418], ["O", 0.7069, 0.8821, 0.5361], ["Nb", 0.988, 0.6398, 0.3996], ["O", 0.5479, 0.0377, 0.5542], ["O", 0.4701, 0.3957, 0.4653], ["O", 0.7972, 0.9923, 0.7234], ["O", 0.1018, 0.7077, 0.3374], ["O", 0.4958, 0.3565, 0.3527], ["O", 0.0777, 0.2584, 0.3866], ["Si", 0.4245, 0.5149, 0.4706], ["O", 0.0941, 0.5763, 0.4532], ["O", 0.3631, 0.7595, 0.3089], ["Nb", 0.1147, 0.4239, 0.4251], ["O", 0.8681, 0.4437, 0.8784], ["Nb", 0.537, 0.4616, 0.8388], ["O", 0.9907, 0.1388, 0.293], ["O", 0.2851, 0.3223, 0.5873], ["O", 0.6107, 0.0097, 0.6478], ["Nb", 0.4259, 0.2462, 0.4159], ["O", 0.6341, 0.7513, 0.325], ["O", 0.1666, 0.9732, 0.3038], ["O", 0.7198, 0.2042, 0.7327], ["O", 0.8237, 0.1763, 0.5584], ["O", 0.8769, 0.3036, 0.6498], ["Nb", 0.4739, 0.3544, 0.6323], ["O", 0.9292, 0.4258, 0.3838], ["O", 0.4138, 0.5189, 0.3072], ["Nb", 0.9166, 0.097, 0.3674], ["O", 0.2501, 0.531, 0.654], ["Nb", 0.5825, 0.2508, 0.7501], ["O", 0.4219, 0.1549, 0.6066], ["O", 0.0038, 0.0916, 0.5296], ["O", 0.4526, 0.7447, 0.5985], ["O", 0.2101, 0.6094, 0.5459], ["O", 0.4678, 0.5921, 0.5271], ["Nb", 0.4036, 0.9481, 0.7973], ["O", 0.3121, 0.8936, 0.6592], ["O", 0.5259, 0.1334, 0.816], ["O", 0.8211, 0.5064, 0.4519], ["O", 0.9477, 0.1154, 0.6418], ["O", 0.9257, 0.2782, 0.4649], ["O", 0.1205, 0.9481, 0.7163], ["Nb", 0.6322, 0.7161, 0.5787], ["O", 0.2511, 0.1511, 0.4023], ["Nb", 0.7843, 0.7328, 0.3123], ["O", 0.4541, 0.5769, 0.8429], ["O", 0.0125, 0.8605, 0.8627], ["O", 0.6708, 0.0726, 0.4629], ["O", 0.89, 0.8284, 0.2485], ["Si", 0.9209, 0.3231, 0.5887], ["O", 0.4938, 0.8709, 0.759], ["Nb", 0.4976, 0.4015, 0.2819], ["Nb", 0.781, 0.2918, 0.4279], ["O", 0.6896, 0.4116, 0.799], ["Nb", 0.7694, 0.805, 0.7194], ["O", 0.9845, 0.6786, 0.5302], ["O", 0.2365, 0.5439, 0.3753], ["Si", 0.8208, 0.5221, 0.8363], ["O", 0.7881, 0.155, 0.3702], ["O", 0.4182, 0.0881, 0.727], ["Nb", 0.0875, 0.1604, 0.593], ["O", 0.6963, 0.3034, 0.5008], ["Nb", 0.4309, 0.9001, 0.6059], ["O", 0.8715, 0.0113, 0.4369], ["Nb", 0.2606, 0.04, 0.6695], ["Nb", 0.1735, 0.7338, 0.5088], ["Nb", 0.0153, 0.8149, 0.7745], ["O", 0.6124, 0.6969, 0.7576], ["O", 0.3176, 0.2363, 0.6794], ["Nb", 0.0375, 0.0061, 0.2701], ["Nb", 0.4923, 0.9728, 0.4235], ["O", 0.6714, 0.5574, 0.2694], ["O", 0.7323, 0.588, 0.8637], ["O", 0.911, 0.9191, 0.3422], ["O", 0.4794, 0.6124, 0.4195], ["O", 0.5937, 0.3613, 0.6865], ["O", 0.1408, 0.0275, 0.6123], ["O", 0.7217, 0.7888, 0.6439], ["O", 0.0799, 0.3514, 0.58], ["O", 0.2511, 0.4324, 0.4714], ["O", 0.497, 0.5366, 0.6226], ["O", 0.5845, 0.1978, 0.4044], ["O", 0.3457, 0.3526, 0.2301], ["O", 0.375, 0.9828, 0.3661], ["O", 0.8331, 0.6451, 0.3647], ["O", 0.147, 0.0984, 0.2109], ["O", 0.2792, 0.873, 0.559], ["Nb", 0.8189, 0.056, 0.5013], ["O", 0.4455, 0.3356, 0.7763], ["Nb", 0.4318, 0.6604, 0.3511], ["O", 0.2101, 0.8827, 0.7973], ["O", 0.6843, 0.8707, 0.8515], ["Nb", 0.2696, 0.8667, 0.3121], ["O", 0.6047, 0.3841, 0.5715], ["O", 0.082, 0.7899, 0.4411], ["O", 0.4124, 0.8357, 0.8517], ["O", 0.4649, 0.3444, 0.889], ["Nb", 0.7786, 0.1182, 0.6795], ["Nb", 0.8026, 0.5158, 0.5272], ["H", 0.2996, 0.4067, 0.2354], ["H", 0.2872, 0.9685, 0.2198], ["H", 0.4756, 0.151, 0.25], ["H", 0.2278, 0.1969, 0.2127], ["H", 0.0458, 0.8191, 0.8882], ["H", 0.9184, 0.8376, 0.8729], ["H", 0.3681, 0.3181, 0.7535], ["H", 0.9557, 0.4469, 0.8723]]}, "structure_after_r2scan": {"lattice_angstrom": [[11.0, 0.0, 0.0], [-5.5, 9.526, 0.0], [0.0, 0.0, 25.534]], "sites_fractional": [["Mo", 0.1459, 0.6272, 0.0478], ["S", 0.8121, 0.2926, 0.9873], ["S", 0.8122, 0.2934, 0.1093], ["Mo", 0.313, 0.9601, 0.0475], ["S", 0.979, 0.6268, 0.9866], ["S", 0.9792, 0.6273, 0.109], ["Mo", 0.1452, 0.1264, 0.0478], ["S", 0.8124, 0.7939, 0.9864], ["S", 0.8124, 0.7935, 0.1087], ["Mo", 0.3123, 0.4602, 0.0477], ["S", 0.9788, 0.1271, 0.9866], ["S", 0.9787, 0.1264, 0.1091], ["Mo", 0.4793, 0.7934, 0.0476], ["S", 0.1452, 0.4601, 0.9867], ["S", 0.1462, 0.4607, 0.109], ["Mo", 0.4789, 0.2936, 0.0476], ["S", 0.1463, 0.9603, 0.9865], ["S", 0.1459, 0.9588, 0.1084], ["Mo", 0.6458, 0.6266, 0.0476], ["S", 0.311, 0.2928, 0.9869], ["S", 0.312, 0.2932, 0.1083], ["Mo", 0.8121, 0.9603, 0.0477], ["S", 0.4792, 0.6266, 0.9863], ["S", 0.4793, 0.6267, 0.1088], ["Mo", 0.6455, 0.1267, 0.0481], ["S", 0.3125, 0.7932, 0.9864], ["S", 0.3129, 0.7937, 0.1088], ["Mo", 0.8124, 0.4601, 0.048], ["S", 0.4797, 0.1273, 0.9864], ["S", 0.4785, 0.1269, 0.109], ["Mo", 0.9789, 0.7932, 0.0476], ["S", 0.6465, 0.4599, 0.9868], ["S", 0.6454, 0.4601, 0.1091], ["Mo", 0.9789, 0.2933, 0.0481], ["S", 0.6457, 0.9607, 0.9865], ["S", 0.6454, 0.9597, 0.109], ["O", 0.8809, 0.7218, 0.7191], ["O", 0.7393, 0.6494, 0.5507], ["O", 0.4158, 0.1246, 0.4808], ["O", 0.9595, 0.6376, 0.8051], ["Nb", 0.2925, 0.5206, 0.5893], ["Nb", 0.5267, 0.1925, 0.5394], ["O", 0.8978, 0.4523, 0.5703], ["Nb", 0.531, 0.7772, 0.8183], ["O", 0.5091, 0.2581, 0.2526], ["O", 0.5401, 0.8733, 0.3881], ["O", 0.354, 0.8438, 0.4644], ["O", 0.9043, 0.8981, 0.7842], ["O", 0.3358, 0.95, 0.2432], ["O", 0.7113, 0.8888, 0.5354], ["Nb", 0.9927, 0.6463, 0.4], ["O", 0.5533, 0.0442, 0.5549], ["O", 0.4716, 0.3991, 0.4649], ["O", 0.8018, 0.0022, 0.7239], ["O", 0.1078, 0.7176, 0.3386], ["O", 0.4764, 0.3471, 0.351], ["O", 0.0831, 0.2681, 0.3857], ["Si", 0.4275, 0.5199, 0.4705], ["O", 0.0967, 0.5824, 0.4552], ["O", 0.3698, 0.7734, 0.3104], ["Nb", 0.1185, 0.4319, 0.4247], ["O", 0.8589, 0.4382, 0.8777], ["Nb", 0.5397, 0.4724, 0.838], ["O", 0.9954, 0.1448, 0.2924], ["O", 0.2906, 0.3284, 0.5875], ["O", 0.6153, 0.0185, 0.648], ["Nb", 0.4207, 0.2461, 0.416], ["O", 0.6368, 0.7593, 0.3251], ["O", 0.1653, 0.9788, 0.3087], ["O", 0.724, 0.2143, 0.7321], ["O", 0.8271, 0.1831, 0.5589], ["O", 0.8849, 0.3124, 0.6502], ["Nb", 0.4763, 0.3603, 0.6321], ["O", 0.9357, 0.4354, 0.3848], ["O", 0.4147, 0.5286, 0.3071], ["Nb", 0.9211, 0.1058, 0.3667], ["O", 0.2581, 0.5391, 0.6527], ["Nb", 0.5865, 0.2599, 0.7505], ["O", 0.4229, 0.1597, 0.6063], ["O", 0.0086, 0.0998, 0.5302], ["O", 0.46, 0.753, 0.5979], ["O", 0.2143, 0.6168, 0.5463], ["O", 0.4719, 0.5977, 0.527], ["Nb", 0.4068, 0.9589, 0.7984], ["O", 0.3172, 0.9004, 0.6603], ["O", 0.5334, 0.1452, 0.8159], ["O", 0.8256, 0.5133, 0.453], ["O", 0.9536, 0.1224, 0.6422], ["O", 0.9299, 0.2861, 0.4659], ["O", 0.121, 0.9539, 0.717], ["Nb", 0.6371, 0.7243, 0.5796], ["O", 0.2436, 0.1505, 0.408], ["Nb", 0.7859, 0.7365, 0.3131], ["O", 0.4536, 0.5848, 0.8418], ["O", 0.0149, 0.8708, 0.863], ["O", 0.6761, 0.0826, 0.4635], ["O", 0.8953, 0.8282, 0.2504], ["Si", 0.9267, 0.3297, 0.5889], ["O", 0.4942, 0.881, 0.7591], ["Nb", 0.4915, 0.4055, 0.281], ["Nb", 0.7844, 0.3, 0.4294], ["O", 0.6954, 0.4238, 0.797], ["Nb", 0.7747, 0.8145, 0.7206], ["O", 0.9875, 0.6863, 0.5305], ["O", 0.2417, 0.5557, 0.3765], ["Si", 0.8222, 0.5277, 0.8371], ["O", 0.793, 0.1634, 0.3703], ["O", 0.4199, 0.0962, 0.7279], ["Nb", 0.0934, 0.1659, 0.5936], ["O", 0.6996, 0.3103, 0.502], ["Nb", 0.4355, 0.9068, 0.607], ["O", 0.8775, 0.0219, 0.4369], ["Nb", 0.2621, 0.0446, 0.6706], ["Nb", 0.1774, 0.7419, 0.5089], ["Nb", 0.0164, 0.821, 0.7767], ["O", 0.6144, 0.7073, 0.7564], ["O", 0.3179, 0.2405, 0.6792], ["Nb", 0.0397, 0.0088, 0.2711], ["Nb", 0.4961, 0.982, 0.425], ["O", 0.6683, 0.561, 0.2725], ["O", 0.7343, 0.5949, 0.8638], ["O", 0.9103, 0.9251, 0.3429], ["O", 0.4837, 0.6186, 0.4194], ["O", 0.5954, 0.3672, 0.6858], ["O", 0.1434, 0.0302, 0.6125], ["O", 0.728, 0.7978, 0.6437], ["O", 0.0851, 0.3571, 0.5796], ["O", 0.2542, 0.4388, 0.4716], ["O", 0.5037, 0.5438, 0.6224], ["O", 0.5923, 0.2104, 0.4051], ["O", 0.3406, 0.3593, 0.2296], ["O", 0.3805, 0.9958, 0.368], ["O", 0.8373, 0.6512, 0.3658], ["O", 0.1566, 0.0949, 0.213], ["O", 0.2847, 0.8795, 0.5597], ["Nb", 0.8243, 0.0637, 0.5015], ["O", 0.4505, 0.3433, 0.7754], ["Nb", 0.4377, 0.6709, 0.3514], ["O", 0.2127, 0.8903, 0.7974], ["O", 0.6876, 0.8758, 0.8492], ["Nb", 0.2745, 0.8783, 0.3136], ["O", 0.607, 0.3876, 0.5722], ["O", 0.0881, 0.7967, 0.442], ["O", 0.418, 0.8489, 0.8528], ["O", 0.4665, 0.354, 0.8873], ["Nb", 0.7838, 0.1273, 0.6799], ["Nb", 0.807, 0.5226, 0.5282], ["H", 0.2959, 0.4151, 0.2339], ["H", 0.2803, 0.9762, 0.2214], ["H", 0.4706, 0.1593, 0.2448], ["H", 0.2287, 0.1961, 0.2111], ["H", 0.0529, 0.8379, 0.8902], ["H", 0.9233, 0.8538, 0.8743], ["H", 0.367, 0.3169, 0.7549], ["H", 0.9466, 0.44, 0.8746]]}, "definitions": "The barrier for holes is the channel's valence edge less the insulator's, and that for electrons is the insulator's conduction edge less the channel's. By our own rule, the glass's valence edge passes over one filled level for every 20 anions, which in oxides usually puts it 0.2 to 0.7 eV under the highest, and with nitrogen can put it further. Its conduction edge passes over up to as many empty levels that are spread over fewer than ten atoms.", "run_times": ["r²SCAN and HSE06 on the channel in our DFT code, 2 runs (3 to 12 atoms): 8 to 30 s each on 16 vCPUs (AMD EPYC, Intel Xeon).", "melt, quench and vibrations of the glass with PET-MAD, 6 runs (100 atoms): 766 to 1,734 s each on 4 vCPUs (AMD EPYC, Intel Xeon).", "r²SCAN relaxation of the glass in our DFT code, 6 runs (100 atoms): 225 to 1,044 s each on 16 vCPUs (AMD EPYC, Intel Xeon).", "levels of the glass in our DFT code, once with HSE06 and twice with dielectric-dependent PBE0, 6 runs (100 atoms): 267 to 774 s each on 16 vCPUs (AMD EPYC, Intel Xeon).", "melt and quench of the film with PET-MAD, 16 runs (119 atoms): 1,344 to 2,400 s each on 4 vCPUs (AMD EPYC).", "relaxation of the sheet on the film with PET-MAD and D3, 16 runs (155 atoms): 226 to 376 s each on 4 vCPUs (AMD EPYC, Intel Xeon).", "r²SCAN+rVV10 relaxation of the stack in our DFT code, 16 runs (155 atoms): 56 to 129 s each on 16 vCPUs (AMD EPYC, Intel Xeon)."]}